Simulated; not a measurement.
{"formula": "CoGeTe", "space_group": "Pbca", "property": "point defect", "of": {"defect": "Ge vacancy"}, "method": {"name": "r²SCAN supercell at one k-point, searched from several starting structures in PBEsol, corrected for its size, and set against HSE06's band edges", "program": "VASP 6.6.1, with our DFT code for the band edges and the permittivity, and pydefect 0.10.1 for the correction"}, "notes": ["Charges from +2 to −4 were calculated, in a supercell of 96 atoms whose images lie 12.4 Å apart. There, at one mean-value k-point, away from Γ, VASP relaxed 18 defect structures with PBEsol, and then, with r²SCAN, the best at each charge that the defect held. A relaxation stops, often at its first step in the second functional, once it is predicted to gain under 4 meV more in the first or 8 meV in the second, and that gain is counted. One that runs out of steps may have up to 50 meV left. The size correction (after Kumagai and Oba) uses a static permittivity of 31 to 33 by axis, from our DFT code's perturbation theory with r²SCAN. That functional gives this crystal a direct gap of only 0.34 eV, so the permittivity is a rough one, from a coarse k-mesh that avoids the points of high symmetry."], "caution": "Some of these results are doubtful; see the notes after them.", "values": {"host_band_gap_eV": 0.79, "stable_charges": [0, -1], "further_charges_may_be_stable": true, "transition_levels": [{"charges": "0/-1", "above_valence_band_eV": null, "below_conduction_band_eV": null}], "formation_energy_with_fermi_level_at_valence_band_top_eV": {"0": null, "-1": 2.38, "-2": 3.18}, "formation_energy_with_fermi_level_in_mid_gap_eV": 1.99, "growth_for_these_energies": {"favours_the_defect": "most", "chemical_potentials_from_elements_at_0_K_eV": {"Ge": -0.13}, "in_equilibrium_with": ["the phases into which the crystal would decompose, in its place", "solid CoGe (structure by analogy)", "solid CoTe₂ from the Materials Project", "solid Co₂Ge₃Te₃ from the Materials Project"]}, "unpaired_electrons": {"-1": 3}}, "structure": {"cell": {"a": 6.168, "b": 6.208, "c": 11.128}, "sites": [["Co", "8c", 0, 0.1105, 0.1108], ["Ge", "8c", 0.1631, 0.2256, 0.9315], ["Te", "8c", 0.1184, 0.0093, 0.6755]], "relaxed_in": "r²SCAN", "starting_structure": "a calculated one from the Materials Project"}, "ground_state": {"method": "r²SCAN", "program": "our DFT code", "energy_above_hull_meV_per_atom": 18, "magnetic_order": "none"}, "notes_on_the_results": {"notes": ["Aligned by the mean electrostatic potential, HSE06's valence-band top lies 0.23 eV below r²SCAN's, and its conduction-band bottom 0.33 eV above r²SCAN's, whose gap is 0.23 eV with the supercell's settings. These values leave out spin–orbit coupling, which hardly changes the ground state's gap. Unless it is said below, a deep level stays put while those edges move, so its depth changes by that edge's shift.", "The level (0/−1) isn't given: a further hole may well be held like the one before it, but this method can't show how deeply. It isn't known whether the defect can turn positive.", "At a charge of −1, with three unpaired electrons and 79% of the atoms' spin on three Co, its 3 nearest Co (at first 2.36 Å away) move about 0.05 Å outwards, and its nearest Te (at first 2.75 Å away) moves about 0.2 Å inwards.", "These energies put the crystal 18 meV per atom above its competing phases of other formulas, which is within the functional's error, so it is taken as level with them, which narrows the chemical potentials' range or fixes them.", "These further numbers aren't settled. By r²SCAN's own states, at +2, +1, 0, −1, −2, −3 and −4, (0/−1) lies 0.30 eV inside the valence band.", "These numbers aren't settled, and are only for information. With the Fermi level at the valence-band top, the formation energy came out at 3.44 eV at a charge of +2 and 2.38 eV or less at 0. A bound isn't a run's energy, but that of the next charge with a weakly bound carrier added.", "With the Fermi level at the valence-band top, the formation energy is 6.74 eV at a charge of −4. By these runs that charge is never stable, and in a larger cell the defect may not keep it.", "Each charge's spin was chosen at a k-point that splits degenerate levels, and in PBEsol unless another came close there, so a higher one may be the true one. HSE06 may make the gap of a non-magnetic compound of Co far too wide, as it does pyrite's by over 1 eV, so levels may lie nearer one edge or both than is given. The edges' error also passes into the formation energies of charged states, and of those with a shallow or localised carrier.", "The remaining notes are on the crystal's structure and ground state.", "The ground state's band edges weren't searched for again with spin–orbit coupling, so its gap with that may be too wide.", "In r²SCAN, a gap as narrow as this crystal's is often half the real one, or less."], "on_the_method": {"known_error": "This sort of defect wasn't checked systematically, but donors' levels deeper than 0.1 eV were 0.4 eV from measured ones on average, and anion vacancies' 0.6 eV; formation energies were 0.5 eV off for Schottky and Frenkel pairs, nearly all in halides, and a like calculation of neutral oxygen vacancies was 0.8 eV off."}}, "run_times": {"this_property": ["Our DFT code, r²SCAN single point (24 atoms, 24 k-points): 14 s on 4 vCPUs (AMD EPYC).", "Our DFT code, HSE06 single point with band energies, 3 runs (24 atoms, 54 k-points): from 6.4 min (bands at 4 k-points) to 9.2 min (bands at 10 k-points) on 32 vCPUs (AMD EPYC), summing to 24 min.", "Our DFT code, HSE06 single point (24 atoms, 54 k-points): 3.9 min on 32 vCPUs (AMD EPYC).", "Our DFT code, r²SCAN single point with band energies (24 atoms, 75 k-points, bands at 4 k-points): 10 s on 16 vCPUs (AMD EPYC).", "Our DFT code, r²SCAN DFPT permittivity and Born charges with their ground state (24 atoms, 18 k-points): 14 min on 16 vCPUs (AMD EPYC).", "Our DFT code, r²SCAN DFPT Γ-point phonons with their ground state (24 atoms, 18 k-points): 1.7 h on 16 vCPUs (AMD EPYC).", "pydefect, finite-size charge corrections, 23 runs: 2 to 4 s each on 4 vCPUs, summing to 59 s.", "Its runs, timed or not, include those on the perfect crystal, and any on an element, but not those behind its hull of competing phases."]}}